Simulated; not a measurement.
{"material": "amorphous Zn₇₁Ga₁₅In₁₄ oxide", "nominal_atomic_percent": {"Ga": 6.99, "In": 6.53, "O": 53.38, "Zn": 33.1}, "how_its_cells_were_made": "The learned potential PET-MAD-S 1.6 cooled 6 melts of about 103 atoms (starting temperature 2400 to 2600 K) at 54 to 160 K/ps, with its pressure corrected to DFT's, to 45% of their starting temperature, and then to 300 K in a few ps. VASP, in r²SCAN+rVV10 without spin, then relaxed each glass's atoms and volume at 0 K. Springs kept the hot anions from pairing. So fast a quench leaves more disorder than a real glass has, and the composition may really crystallise or unmix.", "cell": "Number 5 of 6. One cell's values scatter about the glass's.", "atoms_in_the_cell": {"Ga": 7, "In": 7, "O": 55, "Zn": 34}, "structure": {"method": "A learned potential's quench, last relaxed in r²SCAN+rVV10 by our DFT code.", "cubic_cell_side_angstrom": 10.899, "positions_angstrom": {"Ga": [[4.85, 1.14, 0.54], [2.23, 1.67, 5.04], [2.14, 0.46, 2.06], [9.75, 9.32, 2.66], [4.18, 9.79, 3.16], [7.8, 1.28, 10.24], [3.31, 5.09, 1.07]], "In": [[4.76, 3.33, 9.51], [10.3, 6.23, 3.81], [10.61, 0.47, 10.84], [1.62, 6.52, 6.18], [3.75, 8.23, 8.01], [10.89, 0.96, 7.71], [9.88, 4.05, 0.93]], "O": [[0.94, 2.62, 8.75], [5.23, 2.93, 0.64], [5.65, 7.65, 8.44], [10.77, 3.5, 2.71], [8.9, 9.28, 4.31], [10.52, 8.03, 10.17], [6.47, 0.36, 0.24], [6.11, 8.92, 5.69], [8.88, 5.06, 8.25], [8.42, 8.84, 1.45], [9.79, 6.0, 1.84], [1.35, 1.48, 0.79], [6.25, 3.6, 3.32], [3.01, 3.91, 2.39], [5.06, 5.67, 1.01], [0.21, 8.06, 2.77], [1.14, 3.24, 5.41], [6.68, 3.63, 6.1], [6.87, 0.91, 5.87], [1.35, 0.94, 3.64], [6.64, 6.35, 5.9], [4.02, 0.88, 2.17], [9.02, 1.79, 4.3], [4.0, 7.82, 3.57], [0.9, 10.69, 9.23], [10.04, 10.53, 6.45], [6.95, 2.44, 9.07], [5.98, 9.8, 2.98], [9.01, 4.89, 4.87], [8.79, 7.82, 7.63], [3.79, 2.87, 7.67], [3.77, 6.59, 6.56], [5.15, 8.34, 0.57], [7.9, 4.64, 0.48], [4.09, 10.21, 7.47], [2.92, 4.36, 10.29], [10.47, 6.97, 5.76], [7.01, 6.76, 3.08], [10.86, 5.15, 10.28], [1.9, 0.86, 6.67], [3.63, 10.5, 4.76], [1.67, 8.49, 7.07], [5.77, 5.06, 9.11], [1.54, 5.97, 4.15], [2.52, 7.69, 9.6], [2.22, 6.64, 1.21], [3.84, 2.46, 4.78], [10.38, 10.86, 1.94], [9.31, 2.17, 0.04], [1.24, 5.24, 7.74], [9.57, 2.54, 7.19], [8.87, 10.74, 9.7], [2.69, 9.55, 1.94], [7.78, 7.22, 10.36], [3.72, 1.4, 9.98]], "Zn": [[1.72, 5.78, 9.57], [4.44, 2.77, 2.96], [2.11, 7.55, 3.02], [6.38, 4.22, 1.49], [8.05, 6.73, 1.34], [5.86, 6.86, 10.24], [7.02, 8.24, 7.22], [7.18, 2.37, 4.48], [5.29, 7.17, 2.22], [7.58, 4.36, 9.49], [8.62, 0.12, 5.27], [3.23, 0.86, 8.21], [10.48, 4.02, 8.52], [0.92, 8.8, 8.96], [2.03, 2.6, 10.36], [0.24, 7.02, 0.83], [5.59, 5.79, 7.39], [4.97, 7.38, 5.21], [10.46, 1.61, 2.99], [3.21, 8.28, 0.45], [6.61, 9.57, 1.18], [9.98, 3.22, 5.34], [2.42, 9.94, 6.1], [8.75, 6.01, 6.53], [5.3, 10.67, 5.91], [4.94, 3.03, 6.16], [8.69, 8.95, 10.32], [9.37, 6.65, 9.27], [7.13, 8.57, 4.0], [9.95, 8.7, 6.29], [7.63, 2.32, 7.22], [7.04, 5.12, 4.42], [1.54, 4.06, 3.57], [1.99, 3.5, 7.24]]}}, "density": {"method": "The volume that VASP's r²SCAN+rVV10 gave after the learned potential's quench.", "known_error": "It was 4% from the measured density (root mean square) in 45 oxide glasses and dense films.", "g_per_cm3": 5.64}, "thermal_conductivity": {"method": "Calculated by the harmonic theory of Allen and Feldman, in r²SCAN+rVV10 without spin, by our plane-wave PAW DFT code. That relaxed the cell's atoms again at its volume, to 0.003 eV/Å, and found its force constants by perturbation theory, at 500 eV and Γ. They were interpolated to 4×4×4 wavevectors, with the long-ranged forces of the Born charges. A mode's diffusivity sums its couplings to the others by the heat flux, and we gave that sum's delta function a Gaussian's standard deviation of 0.9 meV, which is four spacings of the lower half of the modes. The modes have Bose–Einstein statistics, and the structure is frozen at every temperature. Anharmonicity, the long free paths of sound waves, any electrons' heat and a film's interfaces are left out.", "known_error": "It usually reads low, and it failed its check on films. For about 55 bulk oxide glasses at room temperature, it gave a median 0.8 of the measured value, and 0.65 to 1.1 for eight in ten. About a quarter of those were measured as diffusivities, which we multiplied by our own heat capacities. For 19 oxide and nitride films the median was 0.8 too, but that range was 0.5 to 1.6, and it predicted the changes between one laboratory's films no better than assuming none. In–Zn and In–Ga–Zn oxides read 0.45 to 0.75, and no oxide of Hf or Zr could be checked. Other temperatures are nearly unchecked, and the cold values can be much lower still, as Si₃N₄'s was at 100 K.", "at_300_k_w_per_m_k": 0.755, "along_x_y_and_z_at_300_k_w_per_m_k": [0.741, 0.747, 0.778], "by_temperature_w_per_m_k": {"100 K": 0.459, "150 K": 0.584, "200 K": 0.665, "250 K": 0.719, "300 K": 0.755, "400 K": 0.799, "500 K": 0.822, "600 K": 0.836}}, "dielectric_response": {"method": "Perturbation theory in r²SCAN+rVV10 by our DFT code, on a shifted 2×2×2 mesh, with the ions' part from the harmonic modes at Γ. One soft mode can dominate that part in a cell.", "known_error": "These weren't themselves checked against measurements. In 356 oxide cells both constants were a median 2% above those of a method in VASP, whose static constant erred by about 25% against measured oxides. That one was 1.6 to 1.8 times too high for five of nine films with much La or Zr, and only 0.4 to 0.6 of the four highest measured constants, those of Nb₂O₅, SrTa₂O₆, LaLuO₃ and a bismuth borate.", "electronic_dielectric_constant": 4.14, "static_dielectric_constant": 12.7, "mean_born_charges_e": {"Ga": 2.85, "In": 3.08, "O": -2.05, "Zn": 2.09}}, "notes_on_the_results": {"remarks": ["1 of the 6 melts showed Bragg peaks at first, and ended amorphous only when cooled again, faster."]}, "run_times": ["r²SCAN+rVV10 relaxation, perturbation theory with a field and Allen–Feldman sums in our DFT code (103 atoms): 648 s on 16 vCPUs (AMD EPYC)."]}